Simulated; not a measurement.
{"formula": "FeRh6Ga5", "space_group": "Cmmm", "property": "electric field gradients and quadrupole couplings", "method": {"name": "r²SCAN", "program": "dft", "known_error": "In our tests on 74 crystals, none a known magnet or with a U, 83 quadrupole couplings lay typically 10% from the measured ones, but small ones can be far off, and in four salts with nearly degenerate d orbitals Fe's Mössbauer splittings were mostly 1.6 to 3 times too large."}, "notes": ["The gradients are for atoms at rest. Vzz is the tensor's principal value of largest size. A coupling is the size of eQVzz/h, for the isotope's tabulated quadrupole moment Q (Stone, IAEA, INDC(NDS)-0833, 2021). A site's number counts its element's sites in the structure's order.", "The gradients are those of the magnetic state, whose order, uneven filling of the orbitals or slight distortion can give a site a gradient or an asymmetry that the structure's symmetry forbids. Where it makes a site's atoms differ, the largest is given. An NQR line leaves out the hyperfine field of that order, which would split it.", "The remaining notes are on the crystal's structure and ground state.", "r²SCAN can give a metal moments that are too large, or that the real one lacks, and can choose the wrong order."], "caution": "Some of these results are doubtful; see the notes after them.", "values": {"sites": {"Fe": {"Vzz_1e21_V_per_m2": 0.67, "asymmetry": 0.79}, "Rh1": {"Vzz_1e21_V_per_m2": 0.76, "asymmetry": 0.57}, "Rh2": {"Vzz_1e21_V_per_m2": 0.4, "asymmetry": 0.55}, "Ga1": {"Vzz_1e21_V_per_m2": -2.4, "asymmetry": 0.7, "Vzz_axis": "along c", "isotope": "69Ga", "quadrupole_coupling_size_MHz": 9.93, "highest_NQR_line_MHz": 5.36}, "Ga2": {"Vzz_1e21_V_per_m2": 1.17, "asymmetry": 0.4, "Vzz_axis": "along c", "isotope": "69Ga", "quadrupole_coupling_size_MHz": 4.86, "highest_NQR_line_MHz": 2.49}, "Ga3": {"Vzz_1e21_V_per_m2": 0.25, "asymmetry": 0.6, "Vzz_axis": "along a", "isotope": "69Ga", "quadrupole_coupling_size_MHz": 1.02, "highest_NQR_line_MHz": 0.538}}}, "structure": {"cell": {"a": 4.239, "b": 12.746, "c": 5.985}, "sites": [["Fe", "2a", 0, 0, 0], ["Rh", "4l", 0, 0.5, 0.2529], ["Rh", "8n", 0, 0.1679, 0.2506], ["Ga", "2d", 0, 0, 0.5], ["Ga", "4i", 0, 0.337, 0], ["Ga", "4j", 0, 0.3334, 0.5]], "relaxed_in": "r²SCAN", "starting_structure": "a calculated one from the Alexandria database"}, "ground_state": {"method": "r²SCAN", "program": "dft", "energy_above_hull_meV_per_atom": 0, "magnetic_order": "antiferromagnetic"}, "notes_on_the_results": {"notes": ["By Löwdin's projections, Ga1's p orbital along the axis of Vzz holds 0.86 electrons, and the two across it 0.71 each on average; Ga2's p orbital along the axis of Vzz holds 0.71 electrons, and the two across it 0.78 each on average; Ga3's p orbital along the axis of Vzz holds 0.73 electrons, and the two across it 0.73 each on average. These counts move charge from anions to cations, so they compare only between sites with like neighbours, and to about 0.03 electron. In our tests an imbalance of under 0.2 electron followed the gradient poorly.", "At Fe, Rh1 and Rh2, a coarser mesh of k-points may change the gradient by up to a quarter, or by 0.04 × 10²¹ V/m² where it is small."]}, "run_times": {"this_property": ["r²SCAN single point with electric field gradients, 2 runs (24 atoms, spin-polarised): 48 s (270 k-points) and 93 s (576 k-points) on 16 vCPUs (AMD EPYC).", "r²SCAN single point (24 atoms, 270 k-points, spin-polarised): 51 s on 16 vCPUs (AMD EPYC).", "Together these used 51 vCPU-minutes."]}}